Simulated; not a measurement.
{"series": "H2* → 2 H* on θ-CuAl₂(001)", "what_changes": "the layer that covers the face", "about": "These values are gathered from the members' own records, and the series may have further members that aren't given here. A pair of members is compared in the methods that have both. The methods disagree on it if two put it in opposite orders, each by more than any stated margin, and it's otherwise too close to tell if one is within that margin. Signs are counted likewise. A percentage is null where the mean size is within the margin. Agreement between methods doesn't show that they're right.", "quantities": [{"quantity": "the top above the free molecule, in eV", "methods_and_checks": ["Plane-wave PAW DFT. rev-vdW-DF2 made the structures and vibrations, from starts that learned potentials proposed, and r²SCAN+rVV10, optB88-vdW and RPBE are single points on those structures. optB88-vdW is close kin to rev-vdW-DF2, so their agreement shows little. RPBE has no dispersion, so it binds large fragments too weakly, to the slab and to each other. A star marks what is adsorbed. Energies are electronic, with no zero-point energy unless they say so. PET-MAD ran with D3 dispersion. A covered cell keeps its whole layer, and no barrier to getting through that is counted. Against 15 barriers of small molecules on Ru, Rh, Ir and NiAl, derived from measurements (three are those of functionals that match molecular beams, one of them RPBE), the mean absolute error was 0.41 eV (46% of the mean size) in rev-vdW-DF2, 0.50 (55%) in r²SCAN+rVV10, 0.35 (39%) in optB88-vdW and 0.16 (18%) in RPBE. On average rev-vdW-DF2 put the 7 from the gas 0.56 eV (77%) too low, the 5 splittings on the surface 0.29 eV (31%) too low and the 3 recombinations 0.28 eV (22%) too high. In rev-vdW-DF2, 29 differences between them of over 0.2 eV (0.87 on average) were 58% off, and 86% had the right sign. So rev-vdW-DF2 missed our pass mark (0.2 eV and 25%, with differences under 50% off and 85% right in sign). RPBE met it. Trends between faces are barely tested. No measured case had a halogen, a precursor or a large ligand, or was on Mo or a silicide. That check is of clean faces. Among spectators only two values were checked, water's binding among O on Ru and CO's barrier to burning among O on Rh (with 0.44 of a layer, against the measured 0.5), and the mean absolute error was 0.18 eV (20% of the mean size) in rev-vdW-DF2, 0.33 (37%) in r²SCAN+rVV10, 0.18 (21%) in optB88-vdW and 0.27 (30%) in RPBE. These are too few for a pass."], "members": [{"member": "none", "rev-vdW-DF2": 0.58, "r²SCAN+rVV10": 0.51, "optB88-vdW": 0.61, "RPBE": 0.74}, {"member": "(Cp)*, 5 in the cell, or 2.7 a nm² (Cp is cyclopentadienyl, C5H5)", "rev-vdW-DF2": 0.98, "r²SCAN+rVV10": 0.82, "optB88-vdW": 0.99, "RPBE": 1.42}, {"member": "N(CH3)2*, 7 in the cell, or 4.8 a nm²", "note": "Its own record lists doubts.", "rev-vdW-DF2": 0.84, "r²SCAN+rVV10": 0.8, "optB88-vdW": 0.89, "RPBE": 1.22}, {"member": "I*, 11 in the cell, or 7.5 a nm²", "note": "Its own record lists doubts. ", "rev-vdW-DF2": 1.16, "r²SCAN+rVV10": 1.05, "optB88-vdW": 1.24, "RPBE": 1.49}, {"member": "CH3*, 12 in the cell, or 8.2 a nm²", "note": "Its own record lists doubts.", "rev-vdW-DF2": 0.88, "r²SCAN+rVV10": 0.89, "optB88-vdW": 0.92, "RPBE": 1.14}, {"member": "Cl*, 14 in the cell, or 9.6 a nm²", "note": "Its own record lists doubts. ", "rev-vdW-DF2": 0.95, "r²SCAN+rVV10": 1.02, "optB88-vdW": 1.05, "RPBE": 1.2}, {"member": "Al*, 23 in the cell, or 15.7 a nm²", "note": "Its own record lists doubts.", "rev-vdW-DF2": 0.67, "r²SCAN+rVV10": 0.58, "optB88-vdW": 0.71, "RPBE": 0.83}, {"member": "H*, 32 in the cell, or 21.9 a nm²", "note": "Its own record lists doubts. ", "rev-vdW-DF2": 1.34, "r²SCAN+rVV10": 1.08, "optB88-vdW": 1.46, "RPBE": 1.64}], "agreement": {"margin": 0.05, "all methods but RPBE": {"on_each_member's_sign": {"agree": 8, "disagree": 0}, "on_each_pair's_order": {"agree": 22, "disagree": 1, "too_close_to_tell": 5}}, "all methods": {"on_each_member's_sign": {"agree": 8, "disagree": 0}, "on_each_pair's_order": {"agree": 21, "disagree": 3, "too_close_to_tell": 4}}, "r²SCAN+rVV10 against rev-vdW-DF2": {"on_each_member's_sign": {"agree": 8, "disagree": 0}, "on_each_pair's_order": {"agree": 22, "disagree": 1, "too_close_to_tell": 5}, "mean_difference": -0.0812, "mean_absolute_difference_as_percent_of_the_mean_size": 10.9, "mean_absolute_difference_in_changes_between_members_as_percent_of_their_mean_size": 41.0}, "optB88-vdW against rev-vdW-DF2": {"on_each_member's_sign": {"agree": 8, "disagree": 0}, "on_each_pair's_order": {"agree": 26, "disagree": 0, "too_close_to_tell": 2}, "mean_difference": 0.0588, "mean_absolute_difference_as_percent_of_the_mean_size": 6.4, "mean_absolute_difference_in_changes_between_members_as_percent_of_their_mean_size": 15.1}, "RPBE against rev-vdW-DF2": {"on_each_member's_sign": {"agree": 8, "disagree": 0}, "on_each_pair's_order": {"agree": 25, "disagree": 0, "too_close_to_tell": 3}, "mean_difference": 0.285, "mean_absolute_difference_as_percent_of_the_mean_size": 30.8, "mean_absolute_difference_in_changes_between_members_as_percent_of_their_mean_size": 40.4}}}]}